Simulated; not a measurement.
{"fragment": "flake-C10", "formula": "C10", "abbreviations": {"flake-C10": "two fused rings of six bare carbon atoms, C10"}, "face": "Ir(211)", "about": "Part of a survey of atoms and small clusters of C, B, Si and P, some with N or O, which a precursor or co-reactant might leave in the thermal atomic layer deposition of Ir on itself. The slab was cut from the crystal at rev-vdW-DF2's lattice (a = 3.859 Å), and is 8.5 Å thick, with its lowest 50% of atoms held. It has (111) terraces three atoms wide, between (100) steps. In rev-vdW-DF2's tests of this slab with Cl, CO and an adatom, a finer k-mesh than the energies' moved an energy of adsorption by up to 0.008 eV (0.4%), a wider cell (where the site was the same) by 0.009 eV (0.5%), and more held layers by 0.02 eV (1.2%), where the percentages are of those energies' mean size.", "method": "Plane-wave PAW DFT. rev-vdW-DF2 made the structures and vibrations, from starts that learned potentials proposed, and r²SCAN+rVV10, optB88-vdW and RPBE are single points on those structures. optB88-vdW is close kin to rev-vdW-DF2, so their agreement shows little, and RPBE has no dispersion, so it binds large fragments too weakly. A star marks what is adsorbed. Each fragment is alone in its cell on a clean face, where a film that grows is crowded and rough. Energies are electronic, with no zero-point energy unless they say so. The slab is Ir120, with its lowest 60 atoms held, in a cell of 1.82 nm² by 22.5 Å, with a dipole correction. Its k-mesh is 2×2 shifted for structures and 2×2 shifted for energies, which are extrapolated from a Gaussian smearing of 0.2 eV. Each energy had a search for lower electronic states. rev-vdW-DF2's also tested for a magnet, and the other methods have spin only where it found one. Free molecules and solids were relaxed in rev-vdW-DF2 too, in cells and meshes of their own, and each method has one cutoff for them and the slab. Atoms count as bonded within 1.22 times the sum of their covalent radii plus 0.1 Å, and hollows of different stacking aren't told apart. Wavenumbers are with the slab held still, so by the reduced mass the stretch of a bond to one of its atoms is too low, by up to about half where that atom is much the lighter.", "search": "The learned potential PET-MAD relaxed 112 starts, which were made by docking it at random sites. It then tried 96 changes to the lowest. Another learned potential relaxed 144 more starts. DFT relaxed 3 of the proposed structures.", "known_errors": ["Against 9 binding energies of H, O and small molecules on Ru, Rh and Ir, derived from measurements, the mean absolute error was 0.33 eV (29% of the mean size) in rev-vdW-DF2, 0.49 (43%) in r²SCAN+rVV10, 0.33 (29%) in optB88-vdW and 0.29 (25%) in RPBE. In rev-vdW-DF2, all of them were too strong. RPBE's error is mostly that of NH₃ and two alkanes, which it binds too weakly or not at all. In rev-vdW-DF2, 7 differences between them of over 0.2 eV (0.61 on average) were 25% off, and 100% had the right sign. So rev-vdW-DF2 missed our pass mark (0.2 eV and 25%, with differences under 50% off and 85% right in sign). Trends between faces are barely tested. No measured case had a halogen, a precursor or a large ligand, or was on Mo or a compound.", "No measured case had B, Si, P, a bare cluster or a C–C scission, and the error in an energy of formation grows with each atom.", "A random 75 early fragments were searched again, about three times as hard and from another seed. In rev-vdW-DF2 that found a state over 0.1 eV lower (3% of a mean formation energy) in 6 of them, by at most 0.8 eV. The larger ones among them had had about 50 to 65 starts on PET-MAD, where later ones have 112."], "first_starts_that_became_something_else_on_PET-MAD": {"cyclo[C(C)C(CC)CCCC]* + C*": 2, "[C]1[C][C][C]2([C][C]1)[C][C][C][C]2*": 2, "[C][C]1[C][C][C]2[C][C][C][C][C]12*": 1, "cyclo[C(CCC)CCCCC]* + C*": 1, "others": 1}, "formation_energy_eV": {"reaction": "10 CH4(g) → flake-C10* + 20 H2(g)", "rev-vdW-DF2": 15.71, "r²SCAN+rVV10": 17.2, "optB88-vdW": 16.06, "RPBE": 19.19, "range": "3.48 eV, 20% of their mean size (1.49 eV without RPBE)", "signs": "agree"}, "formation_energy_per_atom_eV": {"rev-vdW-DF2": 1.57, "r²SCAN+rVV10": 1.72, "optB88-vdW": 1.61, "RPBE": 1.92}, "in_rev-vdW-DF2": {"bonded": "C to 1 Ir (×4); C to 2 Ir (×4)", "bonds_to_the_slab_Å": {"C1–Ir(s)": [2.08], "C2–Ir(s)": [2.1, 2.33], "C3–Ir(s)": [1.97], "C5–Ir(s)": [2.03, 2.38], "C6–Ir(s)": [2.03, 2.45], "C7–Ir(s)": [2.01, 2.26], "C8–Ir(s)": [1.97], "C10–Ir(s)": [2.02]}, "own_bonds_Å": {"C1–C2": 1.44, "C2–C3": 1.45, "C3–C4": 1.42, "C4–C5": 1.48, "C5–C6": 1.41, "C6–C7": 1.44, "C7–C8": 1.41, "C4–C9": 1.45, "C8–C9": 1.43, "C1–C10": 1.36, "C9–C10": 1.43}, "bader_charge_e": -1.25, "bader_charges_e": {"C1": -0.17, "C2": -0.15, "C3": -0.14, "C4": 0.02, "C5": -0.19, "C6": -0.14, "C7": -0.2, "C8": -0.17, "C9": 0.04, "C10": -0.15}, "work_function_eV": {"clean": 5.53, "with_it": 5.47}, "d_band_centre_of_the_bonded_atoms_when_clean_eV": -2.14, "largest_move_of_a_slab_atom_Å": 0.26, "wavenumbers_cm-1": "175 197 276 305 314 347 405 414 458 481 520 530 559 607 625 644 680 768 838 851 964 1039 1044 1073 1159 1186 1277 1310 1330 1450", "poses_and_their_eV_above_it_on_the_structures_mesh": [["C to 1 Ir (×4); C to 2 Ir (×4)", 0.0], ["C to 2 Ir (×4); C to 1 Ir (×4)", 0.5], ["C to 2 Ir (×5); C to 1 Ir (×3)", 0.51]], "structure_Å": "C1 0.00 0.00 1.15; C2 1.36 0.19 0.74; C3 2.12 -1.03 0.95; C4 1.66 -2.26 1.47; C5 2.18 -3.43 0.73; C6 1.37 -4.56 0.50; C7 0.13 -4.75 1.19; C8 -0.40 -3.58 1.78; C9 0.29 -2.35 1.94; C10 -0.46 -1.15 1.72; Ir(s) -1.66 -0.74 0.15; Ir(s) 0.60 -0.32 -1.41; Ir(s) 2.43 1.47 -0.54; Ir(s) 3.17 -1.15 -0.71; Ir(s) 1.16 -3.00 -1.39; Ir(s) 3.67 -3.81 -0.59; Ir(s) 1.72 -5.68 -1.15; Ir(s) -1.38 -3.49 0.08; Ir(s) -0.67 -6.24 0.09"}, "run_times": ["a search for a fragment's poses with the learned potential PET-MAD (130 atoms): 1,324 s on 16 vCPUs (Intel Xeon).", "relaxations with a learned potential, and not DFT (130 atoms): 21 s on one shared H100.", "rev-vdW-DF2 relaxation of a slab, 4 runs (120 to 130 atoms): 117 to 378 s each on 16 vCPUs (AMD EPYC, Intel Xeon).", "rev-vdW-DF2 single point on a slab, with a search for lower electronic states, 3 runs (120 to 130 atoms): 261 to 612 s each on 16 vCPUs (AMD EPYC, Intel Xeon).", "r²SCAN+rVV10 single point on a slab, with a search for lower electronic states, 2 runs (120 to 130 atoms): 212 to 764 s each on 16 vCPUs (AMD EPYC, Intel Xeon).", "optB88-vdW single point on a slab, with a search for lower electronic states, 2 runs (120 to 130 atoms): 87 to 136 s each on 16 vCPUs (AMD EPYC, Intel Xeon).", "RPBE single point on a slab, with a search for lower electronic states, 2 runs (120 to 130 atoms): 65 to 116 s each on 16 vCPUs (AMD EPYC).", "rev-vdW-DF2 force constants of an adsorbate by finite differences in the DFT code, 2 runs (130 atoms): 2,138 to 3,144 s each on 16 vCPUs (AMD EPYC, Intel Xeon)."]}